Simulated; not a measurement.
{"formula": "PdIrF6", "space_group": "P-31c", "property": "band gap and magnetic moments under pressure", "method": {"name": "r²SCAN, from cells of slightly less and more volume with the shape and atoms relaxed, at 0 K", "program": "dft", "known_error": "In our tests of r²SCAN on nine mostly stiff crystals without moments, the gap's dE/d ln V was on average 1.0 eV from the measured one and its dE/dP 7 meV per GPa, though a soft crystal's error per GPa can be many times that, and those tests say nothing of a magnet's slopes."}, "notes": ["The remaining notes are on the crystal's structure and ground state.", "The ground state's band edges weren't searched for again with spin–orbit coupling, so its gap with that may be too wide. The ground state's two gaps alone don't show whether spin–orbit coupling has inverted the bands.", "With spin–orbit coupling a gap in r²SCAN is usually too narrow, unless the bands are inverted, so it needn't be nearer the real one than the gap without.", "The magnetic orders were compared without spin–orbit coupling, which is strong on Ir, and can change which is lowest.", "r²SCAN can choose the wrong magnetic order, or give one to a crystal that really has none."], "caution": "Some of these results are doubtful; see the notes after them.", "structure": {"cell": {"a": 4.992, "c": 9.583}, "sites": [["Pd", "2c", "1/3", "2/3", 0.25], ["Ir", "2b", 0, 0, 0], ["F", "12i", 0.0177, 0.3242, 0.6184]], "relaxed_in": "r²SCAN", "starting_structure": "a calculated one from the Alexandria database"}, "values": {"gap_slope_with_pressure_meV_per_GPa": -29.2, "gap_slope_with_log_volume_eV": 1.49, "least_direct_gap_slope_with_log_volume_eV": 1.17, "log_moment_slope_with_log_volume": 0.36, "hydrostatic_bulk_modulus_GPa": 51.1}, "ground_state": {"method": "r²SCAN", "program": "dft", "energy_above_hull_meV_per_atom": 5, "band_gap_eV": 0.42, "band_gap_with_spin_orbit_eV": 0.27, "magnetic_order": "antiferromagnetic", "kind_of_order_is_decided_in_this_method": false}, "notes_on_the_results": {"notes": ["With 2% less and more volume (steps of 0.02 in ln V), and the shape and atoms relaxed, in the same magnetic order, the pressure changes by +1.10 and −0.94 GPa, which is a bulk modulus of 51.1 GPa. Each 1% of volume changes a by 0.41% and c by 0.17%.", "The r²SCAN gap changes by −33 meV when squeezed and by +26 meV when stretched, so dE/d ln V is 1.49 eV and dE/dP is −29.2 meV per GPa.", "The least direct gap changes by −27 meV when squeezed and by +20 meV when stretched, so its dE/d ln V is 1.17 eV and its dE/dP is −22.9 meV per GPa.", "The integral of the spin density's size, which is 0.36 μB per atom, changes by −0.75% when squeezed and by +0.69% when stretched, so d ln m/d ln V is 0.36.", "Spin–orbit coupling may invert the bands, and these values, which leave it out, could then be far off.", "The remaining notes are on the crystal's structure and ground state.", "The crystal lies 5 meV per atom above another structure of this formula, one from OQMD in space group R-3.", "The magnetic order is undecided, since a last start reached a state below the one that is given, and no other orders were tried there.", "Relaxed from the opposed order's symmetrised structure, with the net moment held at 6 μB in the primitive cell, the crystal reaches a state with parallel spins that lies 6.0 meV per Pd or Ir atom below the state that is given, with a gap of about 0.5 eV.", "In its magnetic order, a distortion strains the crystal by up to 0.6% and shifts atoms by up to 0.03 Å, which is averaged out in the structure that is given.", "Without a U, the gap in r²SCAN of a compound with moments on an open d shell can be several times too narrow."]}, "run_times": {"this_property": ["r²SCAN relaxation in a fixed cell, 9 runs (32 atoms, 90 k-points, spin-polarised): from 54 s (2 steps) to 2.3 min (7 steps) on 16 vCPUs (AMD EPYC), summing to 14 min.", "r²SCAN single point with band energies, 3 runs (32 atoms, 90 k-points, spin-polarised): from 44 s (bands at 63 k-points) to 47 s (bands at 57 k-points) on 16 vCPUs (AMD EPYC), summing to 2.3 min.", "Together these used 4.4 vCPU-hours."]}}